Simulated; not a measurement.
{"formula": "Nb2AlC", "space_group": "P6_3/mmc", "property": "the elastic constants, and the bulk, shear and Young's moduli", "method": {"name": "small strains, starting from the crystal as relaxed in r²SCAN", "program": "our DFT code", "run_in": "r²SCAN", "as_run": ["Our DFT code strained the relaxed crystal, in r²SCAN."], "in_general": "The cell is strained slightly along each independent direction, its atoms are relaxed, and the elastic constants are read from the stresses, in the ground state's own method and magnetic order. The moduli are Hill's means for a dense polycrystal at 0 K. They say how a perfect crystal gives at first, and nothing of when it yields or breaks. Our DFT code, VASP or ABINIT gives the forces and stresses, and our own scripts fit the constants to them. Outside our DFT code they also relax the atoms, and they correct VASP's stress for its cutoff."}, "notes": ["Our DFT code strained the relaxed crystal, in r²SCAN."], "values": {"bulk_modulus_in_GPa": 186, "shear_modulus_in_GPa": 120, "Young's_modulus_in_GPa": 296}, "structure": {"cell": {"a": 3.104, "c": 13.954}, "sites": [["Nb", "4f", "1/3", "2/3", 0.5894], ["Al", "2c", "1/3", "2/3", 0.25], ["C", "2a", 0, 0, 0]], "relaxed_in": "r²SCAN", "starting_structure": "a calculated one from the Materials Project"}, "notes_on_the_results": {"notes": ["Elastic constants in GPa (atoms relaxed under strains of about 2%, x along a and y in the plane of a and b): C₁₁ = 327, C₁₂ = 106, C₁₃ = 123, C₃₃ = 311, C₄₄ = 147.", "A polycrystal, by Hill's mean: bulk modulus 186 GPa, shear modulus 120 GPa, Young's modulus 296 GPa, Poisson's ratio 0.23."]}, "run_times": {"this_calculation": ["Our DFT code, r²SCAN relaxation in a fixed cell for the elastic constants, 2 runs (8 atoms, 2,420 k-points): 24 s (3 steps) and 54 s (4 steps) on 4 vCPUs.", "Our DFT code, r²SCAN relaxation in a fixed cell for the elastic constants (8 atoms, 2,420 k-points, 5 steps): 24 s on one H100 GPU.", "Our DFT code, r²SCAN relaxation in a fixed cell for the elastic constants (8 atoms, 2,420 k-points, 5 steps): 45 s on 16 vCPUs (AMD EPYC).", "Together these used 17 vCPU-minutes and 24 s of an H100."]}}